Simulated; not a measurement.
{"formula": "Ca7InN4", "space_group": "Pbam", "property": "magnetic ground state among collinear orders", "method": {"name": "r²SCAN", "program": "dft", "known_error": "On metals with no moment on V to Ni or in an f shell in our tests, it told rightly whether a magnet has a net moment or is an antiferromagnet in 4 of 7, gave moments to 7 of 18 that have no magnetic order, and made weak magnets' moments several times too large. Its competing phases and elements may have used any of our builds. Put on one zero, their energies agreed within 0.13 meV per atom in nine of ten, but about one magnetic run in fifty ended in another state."}, "notes": ["The moments are spins alone, and a site's is that within a sphere whose radius is about 0.4 of its atom's shortest bond.", "A label such as N1 counts that element's sites, in the structure's order."], "caution": "Some of these results are doubtful; see the notes after them.", "structure": {"cell": {"a": 11.601, "b": 12.006, "c": 3.603}, "sites": [["Ca", "2a", 0, 0, 0], ["Ca", "4g", 0.2354, 0.1717, 0], ["Ca", "4h", 0.0212, 0.7667, 0.5], ["Ca", "4h", 0.2325, 0.929, 0.5], ["In", "2c", 0, 0.5, 0], ["N", "4g", 0.1411, 0.8322, 0], ["N", "4h", 0.13, 0.1019, 0.5]], "relaxed_in": "r²SCAN", "starting_structure": "a calculated one from the Alexandria database"}, "values": {"magnetic_order": "antiferromagnetic", "kind_of_order_is_decided_in_this_method": true, "net_moment_μB_per_formula_unit": 0.0, "site_moments_μB": {"In": [0.28, -0.28], "N1": [0.04, -0.04]}, "list_of_orders": [{"order": "the ground state's order (spins opposed in all of the In–In pairs at 3.59 Å and none at 8.37 Å)", "energy_meV_per_magnetic_atom": -28}, {"order": "spins opposed in all of the In–In pairs at 3.59 Å and half at 8.37 Å", "energy_meV_per_magnetic_atom": -28}, {"order": "spins opposed in all of the In–In pairs at 3.59 Å and all at 8.37 Å", "energy_meV_per_magnetic_atom": -27}, {"order": "no moments", "energy_meV_per_magnetic_atom": 0}]}, "ground_state": {"method": "r²SCAN", "program": "dft", "energy_above_hull_meV_per_atom": 9}, "notes_on_the_results": {"notes": ["By their coarse meshes of k-points, the list's energies can be several meV off.", "Spins are opposed in all of the In–In pairs at 3.60 Å. The spins form alternating (001) layers, 3.6 Å apart. Only some starts reach its moments, and DFT often gives such a metal moments that the real one lacks, so this one's may not be real.", "This is the lowest state found from eight collinear starts. The list's distances and energies, per In, are from rougher runs with fewer k-points, on the structure relaxed from parallel spins. With the two compared states relaxed and with the full k-points, this state lies 30 meV per In below the state without moments.", "The ground state's bands, in r²SCAN, touch or overlap only slightly, and that functional can close a real gap."]}}